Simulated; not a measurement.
{"formula": "C4H16As2N2O8", "space_group": "P2_1/c", "property": "effective masses", "method": {"name": "r²SCAN+rVV10 without spin–orbit coupling or phonons, as the bare bands' conductivity masses, averaged over each edge's carriers at 300 K", "program": "The DFT code and BoltzTraP2 26.3.1"}, "notes": ["A carrier's mass is the harmonic mean over directions.", "The distance to the next band is the least at one k-point, among the states within 0.1 eV of the edge.", "A density-of-states mass gives the effective density of states at 300 K, and can lie under the conductivity mass where a band isn't parabolic.", "Values are capped at 50 mₑ. A heavier mass is only rough, and the interpolation's noise can make it far too light.", "Coordinates of k are in the reciprocal axes of the conventional cell.", "The remaining notes are on the crystal's structure and ground state.", "In a crystal of molecules, the gap in r²SCAN+rVV10 was typically 35 to 45% narrower than by G₀W₀ in our tests."], "caution": "Some of these results are doubtful; see the notes after them.", "structure": {"cell": {"a": 5.545, "b": 8.994, "c": 10.78, "beta": 93.44}, "sites": [["C", "4e", 0.1441, 0.1219, 0.456], ["C", "4e", 0.2188, 0.5389, 0.9449], ["H", "4e", 0.038, 0.1606, 0.3739], ["H", "4e", 0.0761, 0.7488, 0.9347], ["H", "4e", 0.1013, 0.1218, 0.6466], ["H", "4e", 0.2452, 0.0081, 0.0694], ["H", "4e", 0.3021, 0.1934, 0.4699], ["H", "4e", 0.3203, 0.5554, 0.8627], ["H", "4e", 0.327, 0.5751, 0.0272], ["H", "4e", 0.4843, 0.7176, 0.7254], ["As", "4e", 0.4047, 0.5655, 0.3292], ["O", "4e", 0.2633, 0.6088, 0.456], ["O", "4e", 0.2839, 0.0747, 0.1429], ["O", "4e", 0.324, 0.0954, 0.7622], ["O", "4e", 0.355, 0.7014, 0.2179], ["N", "4e", 0.0062, 0.6399, 0.9353]], "relaxed_in": "r²SCAN+rVV10", "starting_structure": "a measured one from the Crystallography Open Database"}, "values": {"electron_mass_mₑ": 0.75, "electron_masses_by_direction_mₑ": {"at 16° from a": 0.67, "along b": 0.7, "at 16° from the normal to the ab plane": 0.95}, "electron_density_of_states_mass_mₑ": 0.75, "effective_density_of_conduction_states_at_300_K_per_cm3": 1.6e+19, "conduction_bottom_at": "Γ", "distance_to_the_next_conduction_band_eV": 0.61, "hole_mass_mₑ": 20, "hole_masses_by_direction_mₑ": {"along b": 11, "at 28° from [10−1]": 21, "at 8° from [101]": "over 50"}, "hole_density_of_states_mass_mₑ": 16, "effective_density_of_valence_states_at_300_K_per_cm3": 1.5e+21, "valence_top_at": "near k = (0.34, 0, −0.38)", "distance_to_the_next_valence_band_eV": 0.0}, "ground_state": {"method": "r²SCAN+rVV10", "program": "dft", "energy_above_hull_meV_per_atom": 134, "magnetic_order": "none"}, "notes_on_the_results": {"notes": ["Holes, whose edge lies at a point near k = (0.34, 0, −0.38): 11.4 mₑ along b, 21.1 at 28° from [10−1] and 58 at 8° from [101], with a harmonic mean of 19.7. Their density-of-states mass, with all bands and valleys, is 15.5 mₑ. At the edge's own wavevector, the next band lies 0.05 eV lower. Among the states within 0.1 eV of the edge, that vertical distance falls to zero.", "The remaining notes are on the crystal's structure and ground state.", "Its volume ends 7% smaller than in the measured structure from which it began. The calculation leaves out thermal and zero-point expansion."], "on_the_method": {"known_error": "We have no test on crystals of molecules or on bands as narrow as its holes', whose masses depend strongly on the functional, and whose real carriers often hop as small polarons."}}, "run_times": {"this_property": ["r²SCAN+rVV10 single point with band energies, 7 runs (64 atoms, 24 k-points): from 6 s (bands at 1 k-point) to 2.1 min (bands at 320 k-points) on 16 vCPUs, summing to 7.5 min.", "BoltzTraP2, band interpolation and Boltzmann transport (64 atoms, 12 bands, 473 irreducible k-points): 10 s on 4 vCPUs (AMD EPYC).", "Together these used 2.0 vCPU-hours."]}}